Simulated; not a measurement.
{"series": "Loss of OH from M(MeCp)(OH)3 as a radical, in the gas", "what_changes": "the central atom, M", "about": "These values are gathered from the members' own records, and the series may have further members that aren't given here. A pair of members is compared in the methods that have both. The methods disagree on it if two put it in opposite orders, each by more than any stated margin, and it's otherwise too close to tell if one is within that margin. Signs are counted likewise. A percentage is null where the mean size is within the margin. Agreement between methods doesn't show that they're right.", "quantities": [{"quantity": "the reaction's enthalpy at 298 K, in kJ/mol", "methods_and_checks": ["Single points, in Gaussian bases, on PBE0-D3(BJ) structures, with shared vibrational and spin–orbit terms. CCSD(T) is in a triple-zeta basis, with MP2's correction to quadruple zeta. A member may never have been made. The check that follows covers only the members that are marked as within it. On 30 measured transition metals' bond enthalpies (nearly all to F, Cl or methyl, and none of them to Zr or Hf), ωB97M-V is off by a mean of 18 kJ/mol (4.8%), and passes the marks that were set beforehand."], "members": [{"member": "Ti(MeCp)(OH)3", "ωB97M-V": 379.3, "PBE0-D3(BJ)": 381.0, "r²SCAN-D4": 411.5, "ωB97M(2)": 401.1, "CCSD(T)": 402.5}, {"member": "Zr(MeCp)(OH)3", "ωB97M-V": 491.8, "PBE0-D3(BJ)": 477.5, "r²SCAN-D4": 483.7, "ωB97M(2)": 492.9, "CCSD(T)": 490.3}, {"member": "Hf(MeCp)(OH)3", "ωB97M-V": 517.8, "PBE0-D3(BJ)": 499.2, "r²SCAN-D4": 504.5, "ωB97M(2)": 518.0, "CCSD(T)": 520.1}], "agreement": {"margin": 4.0, "all methods": {"on_each_member's_sign": {"agree": 3, "disagree": 0}, "on_each_pair's_order": {"agree": 3, "disagree": 0}}, "PBE0-D3(BJ) against ωB97M-V": {"on_each_member's_sign": {"agree": 3, "disagree": 0}, "on_each_pair's_order": {"agree": 3, "disagree": 0}, "mean_difference": -10.4, "mean_absolute_difference_as_percent_of_the_mean_size": 2.5, "mean_absolute_difference_in_changes_between_members_as_percent_of_their_mean_size": 14.7}, "r²SCAN-D4 against ωB97M-V": {"on_each_member's_sign": {"agree": 3, "disagree": 0}, "on_each_pair's_order": {"agree": 3, "disagree": 0}, "mean_difference": 3.6, "mean_absolute_difference_as_percent_of_the_mean_size": 3.9, "mean_absolute_difference_in_changes_between_members_as_percent_of_their_mean_size": 32.9}, "ωB97M(2) against ωB97M-V": {"on_each_member's_sign": {"agree": 3, "disagree": 0}, "on_each_pair's_order": {"agree": 3, "disagree": 0}, "mean_difference": 7.7, "mean_absolute_difference_as_percent_of_the_mean_size": 1.7, "mean_absolute_difference_in_changes_between_members_as_percent_of_their_mean_size": 15.6}, "CCSD(T) against ωB97M-V": {"on_each_member's_sign": {"agree": 3, "disagree": 0}, "on_each_pair's_order": {"agree": 3, "disagree": 0}, "mean_difference": 8.0, "mean_absolute_difference_as_percent_of_the_mean_size": 1.9, "mean_absolute_difference_in_changes_between_members_as_percent_of_their_mean_size": 17.8}}}, {"quantity": "the length of the bond that breaks, in Å", "methods_and_checks": ["Relaxed in PBE0-D3(BJ), in the DFT code. On 33 measured gas-phase bond lengths, PBE0-D3(BJ) is off by a mean of 0.009 Å (0.5%), and passes the marks that were set beforehand."], "members": [{"member": "Ti(MeCp)(OH)3", "PBE0-D3(BJ)": 1.843}, {"member": "Zr(MeCp)(OH)3", "PBE0-D3(BJ)": 1.948}, {"member": "Hf(MeCp)(OH)3", "PBE0-D3(BJ)": 1.963}]}]}